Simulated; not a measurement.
{"formula": "C8H2Ni2O6", "space_group": "R-3", "property": "altermagnetism and spin splitting", "method": {"name": "r²SCAN+rVV10", "program": "dft", "known_error": "Its classing of a given order agreed with a second analysis for all 137 antiferromagnets in our tests, so it is as sure as the calculated order and structure."}, "notes": ["The remaining notes are on the crystal's structure and ground state.", "Without a U, the gap in r²SCAN+rVV10 of a compound with moments on an open d shell can be several times too narrow.", "r²SCAN+rVV10 can choose the wrong magnetic order, or give one to a crystal that really has none."], "structure": {"cell": {"a": 25.663, "c": 6.705}, "sites": [["Ni", "18f", 0.0183, 0.3052, 0.1863], ["H", "18f", 0.0306, 0.526, 0.1504], ["C", "18f", 0.0044, 0.4584, 0.3753], ["C", "18f", 0.0118, 0.4188, 0.2325], ["C", "18f", 0.0133, 0.5574, 0.422], ["C", "18f", 0.017, 0.5146, 0.3043], ["O", "18f", -0.0002, 0.3665, 0.2935], ["O", "18f", 0.0275, 0.6102, 0.3366], ["O", "18f", 0.0292, 0.4357, 0.0572]], "relaxed_in": "r²SCAN+rVV10", "starting_structure": "a measured one from the Crystallography Open Database"}, "values": {"is_altermagnet": false, "largest_spin_moment_within_a_sphere_μB": 1.61}, "ground_state": {"method": "r²SCAN+rVV10", "program": "dft", "energy_above_hull_meV_per_atom": 270, "magnetic_order": "antiferromagnetic"}, "notes_on_the_results": {"notes": ["In the calculated order, spins are parallel out to 6.70 Å, and opposed in all of the Ni–Ni pairs at 7.28 Å and in all at 8.01 Å. The real crystal's pattern can be another.", "It isn't an altermagnet, since an inversion takes one spin's atoms to the other's, which makes the two spins' bands the same at every k-point. None of the orders that were searched is one."]}}